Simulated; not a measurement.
{"formula": "Sr2CaP2", "space_group": "Ibam", "property": "point defect", "of": {"defect": "La on Ca's site"}, "method": {"name": "r²SCAN+rVV10 supercell at one k-point, searched from several starting structures in PBEsol, corrected for its size, and set against HSE06's band edges", "program": "VASP 6.6.1, with our DFT code for the band edges and the permittivity, and pydefect 0.10.1 for the correction"}, "notes": ["Charges from +1 to −3 were calculated, in a supercell of 50 atoms whose images lie 11.9 Å apart. There, at one mean-value k-point, away from Γ, VASP relaxed 22 defect structures with PBEsol, and then, with r²SCAN+rVV10, the best at each charge that the defect held. A relaxation stops, often at its first step in the second functional, once it is predicted to gain under 4 meV more in the first or 8 meV in the second, and that gain is counted. One that runs out of steps may have up to 50 meV left. The size correction (after Kumagai and Oba) uses a static permittivity of 11 to 43 by axis.", "Where La has a partly filled d or f shell, its levels are less sure, since r²SCAN misplaces such a shell.", "Each charge's spin was chosen at a k-point that splits degenerate levels, and in PBEsol unless another came close there, so a higher one may be the true one. Only the nearest neighbours are listed, so longer bonds may be left out.", "The remaining notes are on the crystal's structure and ground state.", "The gap in r²SCAN+rVV10 is typically 20 to 30% too narrow, by our tests."], "caution": "Some of these results are doubtful; see the notes after them.", "values": {"host_band_gap_eV": 1.96, "stable_charges": [1, 0], "further_charges_may_be_stable": true, "transition_levels": [{"charges": "+1/0", "above_valence_band_eV": null, "below_conduction_band_eV": null}], "formation_energy_with_fermi_level_at_valence_band_top_eV": {"+1": -0.13, "0": null}, "formation_energy_with_fermi_level_in_mid_gap_eV": 0.85, "growth_for_these_energies": {"favours_the_defect": "most", "chemical_potentials_from_elements_at_0_K_eV": {"La": -1.32, "Ca": -0.61}, "in_equilibrium_with": ["the phases into which the crystal would decompose, in its place", "solid Sr₃P₂ from the Materials Project", "solid SrCa₂P₂ from Alexandria", "solid Sr₅P₃ (structure by analogy)", "solid Sr₃LaP₃ from our own calculations"]}, "unpaired_electrons": {"+1": 0, "0": 1}}, "structure": {"cell": {"a": 7.665, "b": 11.888, "c": 6.544}, "sites": [["Sr", "8j", 0.1401, 0.3535, 0], ["Ca", "4a", 0, 0, 0.25], ["P", "8j", 0.2471, 0.1105, 0]], "relaxed_in": "r²SCAN+rVV10", "starting_structure": "a calculated one from the Alexandria database"}, "ground_state": {"method": "r²SCAN+rVV10", "program": "our DFT code", "energy_above_hull_meV_per_atom": 49, "magnetic_order": "none"}, "notes_on_the_results": {"notes": ["Aligned by the mean electrostatic potential, HSE06's valence-band top lies 0.29 eV below r²SCAN+rVV10's, and its conduction-band bottom 0.13 eV above r²SCAN+rVV10's, whose gap is 1.54 eV with the supercell's settings. Unless it is said below, a deep level stays put while those edges move, so its depth changes by that edge's shift.", "At a charge of +1, it has 4 P at 2.83 Å and 2 Ca at 3.34 Å, where Ca had 4 P at 2.83 Å and 2 Ca at 3.27 Å. At a charge of −1, with two unpaired electrons and 42% of the atoms' spin on one La, it has 4 P at 2.85 to 3.04 Å and 2 Ca at 3.22 to 3.26 Å, where Ca had 4 P at 2.83 Å and 2 Ca at 3.27 Å. At a charge of 0 the defect has the localised electron. 42% of its orbital is on one La, with 12% on one Ca and 9% on one Sr nearby. The La's 4 bonds to P, of 2.83 Å, lengthen by between 0.00 and 0.12 Å.", "These energies put the crystal 49 meV per atom above its competing phases of other formulas, so it is taken as level with them, which narrows the chemical potentials' range or fixes them.", "The following capture's numbers are only for information, and aren't settled, since the energy of one of its two charges isn't. At a charge of 0 the defect can capture a hole from the valence-band top, which frees 1.65 eV. The atoms then move, by 3.0 amu^½ Å in mass-weighted distance, and give 0.36 eV to phonons, so the emission peaks at 1.29 eV. Of that relaxation, 0.15 eV is the correction for the cell's size, mostly for the ions' polarisation beyond it. The motion and its forces are only those within the cell. By the forces that set off that motion, the phonons' mean energy is 26 meV, and so the Huang–Rhys factor is 14. That makes the band 0.23 eV wide at half its height in the cold, and 0.34 eV at 300 K. The two states' parabolas cross 1.1 eV up, which is the classical barrier to capture without light. Any error in HSE06's gap passes into these energies.", "At a charge of 0 the electron settles on La, whose empty 4f levels r²SCAN puts too low, so that charge's energy and levels aren't settled. At a charge of −1 the electron settles on La, whose empty 4f levels r²SCAN puts too low, so that charge's energy and levels aren't settled. Whether a charge more negative than 0 is stable isn't known, since that turns on an energy that this method can't give.", "These numbers aren't settled, and are only for information. With the Fermi level at the valence-band top, the formation energy came out at 1.52 eV at a charge of 0, 3.45 eV at −1, 5.51 eV at −2 and 7.94 eV at −3. A localised carrier's energy is from an orbital of the distorted cell without it, and moves with its band edge from r²SCAN to HSE06. Counted from the valence-band top, the runs put the level (+1/0) at 1.65 eV and the level (0/−1) at 1.93 eV.", "With the Fermi level less than 0.13 eV above the valence-band top its energy is below zero, so it would form until it had pushed the Fermi level back."], "on_the_method": {"known_error": "Twenty donors' levels were 0.15 eV from measured ones on average, but the seven deeper than 0.1 eV were 0.4 off and the worst 1.4; formation energies were 0.5 eV off for Schottky and Frenkel pairs, nearly all in halides, and a like calculation of neutral oxygen vacancies was 0.8 eV off."}}, "run_times": {"this_property": ["Our DFT code, r²SCAN single point, 2 runs (10 atoms): 6 s (32 k-points) and 10 s (144 k-points) on 4 vCPUs (AMD EPYC).", "Our DFT code, r²SCAN single point with band energies, 3 runs (10 atoms): from 7 s (32 k-points, bands at 4 k-points) to 14 s (32 k-points, bands at 63 k-points) on 4 vCPUs, summing to 33 s.", "Our DFT code, HSE06 single point with band energies (10 atoms, 32 k-points, bands at 1 k-point): 48 s on 16 vCPUs (Intel Xeon).", "Our DFT code, r²SCAN DFPT Γ-point phonons, permittivity and Born charges with their ground state (10 atoms, 48 k-points, further k-points of its own for the field's response): 56 s on 16 vCPUs (AMD EPYC).", "Our DFT code, r²SCAN DFPT Γ-point phonons with their ground state (10 atoms, 240 k-points): 97 s on 16 vCPUs (Intel Xeon).", "pydefect, finite-size charge corrections, 29 runs: 2 to 3 s each on 4 vCPUs, summing to 71 s.", "Its runs, timed or not, include those on the perfect crystal, and any on an element, but not those behind its hull of competing phases."]}}